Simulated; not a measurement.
{"formula": "C9H10N4O3", "space_group": "P-1", "property": "relaxed structure and formation energy", "method": {"name": "r²SCAN+rVV10", "program": "dft", "known_error": "On molecular and organic crystals with hydrogen in our tests, none with a Hubbard U, it put 14 formation energies 0.1 eV per atom below their measured enthalpies, and made volumes 5% too small, on average. Its competing phases and elements may have used any of our builds. Put on one zero, their energies agreed within 0.13 meV per atom in nine of ten, but about one magnetic run in fifty ended in another state."}, "notes": ["The hull is built from a list of measured and predicted phases of these elements, in the same method. Most of those were relaxed by a learned potential and then loosely by DFT, which in a few left the potential's cell as it was.", "The formation energy leaves out zero-point energy, which matters with so much hydrogen, and in our tests those of compounds rich in N–H bonds lay 0.06 to 0.19 eV per atom below their measured enthalpies.", "The cohesive energy is relative to free atoms, and not to free molecules.", "An organic compound can lie far above the hull and still keep, since its bonds change only over high barriers.", "The groups are judged by their atoms' distances, and leave out bonds to metals.", "A label such as C1 counts that element's sites, in the structure's order.", "The formation energy is relative to graphite, H₂ molecules, O₂ molecules and N₂ molecules.", "Our list of phases has no other structure of this formula, so none was compared.", "In a crystal of molecules, the gap in r²SCAN+rVV10 was typically 35 to 45% narrower than by G₀W₀ in our tests."], "structure": {"cell": {"a": 6.541, "b": 7.155, "c": 11.135, "alpha": 89.52, "beta": 74.79, "gamma": 69.53}, "sites": [["C", "2i", 0.0571, 0.2646, 0.0459], ["C", "2i", 0.09, 0.1962, 0.828], ["C", "2i", 0.1425, 0.7636, 0.1424], ["C", "2i", 0.1765, 0.6947, 0.9257], ["C", "2i", 0.1886, 0.2094, 0.923], ["C", "2i", 0.229, 0.1363, 0.6945], ["C", "2i", 0.2749, 0.712, 0.0198], ["C", "2i", 0.3795, 0.0277, 0.3726], ["C", "2i", 0.429, 0.8182, 0.3959], ["H", "2i", 0.0302, 0.4302, 0.368], ["H", "2i", 0.1328, 0.2776, 0.1199], ["H", "2i", 0.1163, 0.1387, 0.6364], ["H", "2i", 0.1209, 0.8099, 0.4947], ["H", "2i", 0.2198, 0.772, 0.2162], ["H", "2i", 0.2554, 0.5839, 0.7492], ["H", "2i", 0.3414, 0.5841, 0.4612], ["H", "2i", 0.3705, 0.1757, 0.9006], ["H", "2i", 0.4053, 0.8287, 0.7224], ["H", "2i", 0.4561, 0.6796, 0.9948], ["O", "2i", 0.189, 0.3441, 0.3623], ["O", "2i", 0.2411, 0.4642, 0.6347], ["O", "2i", 0.317, 0.6393, 0.8085], ["N", "2i", 0.1763, 0.1579, 0.3939], ["N", "2i", 0.2828, 0.7292, 0.4426], ["N", "2i", 0.3492, 0.2722, 0.6429], ["N", "2i", 0.4186, 0.9467, 0.6725]], "relaxed_in": "r²SCAN+rVV10", "before_relaxation": {"source": "a measured one from the Crystallography Open Database", "space_group": "P-1", "cell": {"a": 6.674, "b": 7.57, "c": 10.899, "alpha": 85.04, "beta": 75.04, "gamma": 66.6}, "sites": [["C", "2i", 0.06, 0.2696, 0.0526], ["C", "2i", 0.0956, 0.2036, 0.8341], ["C", "2i", 0.1298, 0.7638, 0.1362], ["C", "2i", 0.1651, 0.6996, 0.9196], ["C", "2i", 0.1896, 0.2197, 0.9294], ["C", "2i", 0.2318, 0.1486, 0.6997], ["C", "2i", 0.2589, 0.7172, 0.0132], ["C", "2i", 0.3809, 0.0226, 0.3684], ["C", "2i", 0.4292, 0.8195, 0.3952], ["H", "2i", 0.0629, 0.4168, 0.3622], ["H", "2i", 0.1257, 0.2825, 0.1172], ["H", "2i", 0.1304, 0.1521, 0.6453], ["H", "2i", 0.1392, 0.8135, 0.4731], ["H", "2i", 0.1971, 0.7735, 0.2009], ["H", "2i", 0.2531, 0.6006, 0.7577], ["H", "2i", 0.3308, 0.6154, 0.4586], ["H", "2i", 0.3453, 0.1963, 0.9102], ["H", "2i", 0.4051, 0.8525, 0.7065], ["H", "2i", 0.4137, 0.6972, 0.9935], ["O", "2i", 0.1928, 0.3333, 0.3593], ["O", "2i", 0.2456, 0.4635, 0.6337], ["O", "2i", 0.3049, 0.6525, 0.7999], ["N", "2i", 0.1798, 0.1529, 0.3948], ["N", "2i", 0.2835, 0.7407, 0.4482], ["N", "2i", 0.3539, 0.2737, 0.6452], ["N", "2i", 0.4195, 0.9621, 0.6843]]}}, "values": {"formation_energy_eV_per_atom": -0.169, "energy_above_hull_meV_per_atom": 316, "cohesive_energy_eV_per_atom": 4.8, "band_gap_eV": 3.06, "gap_is_direct": true, "least_direct_gap_eV": 3.06, "density_g_per_cm3": 1.57, "volume_Å3_per_atom": 9.02, "magnetic_order": "none", "covalent_groups_of_non_metals_per_formula_unit": {"C9H10N4O3": 1}, "dimensions_of_bonding": 0, "is_polar": false, "nearest_neighbours_Å": {"H–O": 0.99, "H–N": 1.01, "C–H": 1.08, "C–N": 1.29, "O–N": 1.32, "C–O": 1.35, "C–C": 1.38}, "neighbours": {"C1, C3, C5 and C7": "1 H at 1.08 to 1.09 Å and 2 C at 1.38 to 1.40 Å (C–C–C 119 to 121°)", "C2": "3 C (1 at 1.39, 1 at 1.40 and 1 at 1.50 Å)", "C4": "1 O at 1.35 Å and 2 C at 1.39 and 1.40 Å", "C6": "1 H at 1.10 Å, 2 N at 1.45 and 1.48 Å and 1 C at 1.50 Å", "C8 and C9": "2 N at 1.29 to 1.36 Å and 1 C at 1.46 Å", "H1 and H6": "1 O at 0.99 to 1.01 Å, facing 1 O at 1.58 to 1.68 Å (O–H···O 162 to 169°)", "H2, H3, H5, H8 and H10": "1 C at 1.08 to 1.10 Å", "H4": "1 N at 1.02 Å, facing 1 N at 1.95 Å (N–H···N 155°)", "H7": "1 N at 1.01 Å, facing 1 O at 2.14 Å (N–H···O 127°)", "H9": "1 N at 1.02 Å, facing 1 O at 1.82 Å (N–H···O 167°)", "O1": "1 H at 0.99 Å and 1 N at 1.40 Å", "O2": "1 N at 1.32 Å", "O3": "1 H at 1.01 Å and 1 C at 1.35 Å", "N1": "1 C at 1.29 Å and 1 O at 1.40 Å (C–N–O 109°)", "N2": "2 H at 1.01 and 1.02 Å (114° apart) and 1 C at 1.32 Å", "N3": "2 C at 1.32 and 1.48 Å and 1 O at 1.32 Å", "N4": "1 H at 1.02 Å and 2 C at 1.36 and 1.45 Å (C–N–C 111°)"}, "lowest_mixture_of_other_formulas": [{"formula": "NH4CH2O2N", "space_group": "Ibam", "share_of_atoms": 0.635, "formation_energy_eV_per_atom": -0.731, "structure_is_from": "the Materials Project"}, {"formula": "C", "share_of_atoms": 0.269}, {"formula": "C3H6N6", "space_group": "P2_1/c", "share_of_atoms": 0.096, "formation_energy_eV_per_atom": -0.23}], "energy_above_that_mixture_meV_per_atom": 316}, "measured": ["Measured at 193 K: a = 6.674 Å, b = 7.570 Å, c = 10.899 Å, α = 85.04°, β = 75.04° and γ = 66.60° (Acta Crystallographica C, 2007; COD 2016279). The relaxed volume is 3.9% smaller. In the measured cell, the relaxed fractional coordinates put every atom but H within 0.19 Å of its measured place, and every H within 0.27 Å. A measured place of H is often rough, above all where it was found with X-rays, which hardly see H and put it too near the atom that it is bonded to."], "notes_on_the_results": {"notes": ["DFT reaches this structure both by itself and after a learned potential has taken the relaxation's first steps. No distortion of lower symmetry was looked for, except any that an order of spins or orbitals brings, so the crystal may be unstable against one.", "The strongest bonds, judged by their lengths, form separate C₉H₁₀O₃N₄ groups, and the shortest contact between those is H–O at 1.58 Å. Between atoms other than H it is O–O at 2.56 Å.", "No moments survive from a start with parallel spins.", "The band gap is direct, at the zone-boundary point k = (0, 0, 0.5). The valence bands are as high at a point near k = (0.1, 0.34, 0.5), to within 0.01 eV. Here k is in the reciprocal axes of the conventional cell."]}, "run_times": {"relaxation_and_ground_state": ["The learned potential PET-MAD, first guess at the structure, which DFT may not use (52 atoms): 30 s on 4 vCPUs (AMD EPYC).", "r²SCAN+rVV10 single point, 2 runs (52 atoms, 24 k-points, spin-polarised): 7 to 11 s each on 16 vCPUs.", "r²SCAN+rVV10 relaxation, 5 runs (52 atoms): from 4 s (18 k-points, 2 steps) to 48 s (24 k-points, 16 steps) on 16 vCPUs, summing to 2.1 min.", "r²SCAN+rVV10 single point with band energies, 2 runs (52 atoms, 24 k-points): 15 s (bands at 31 k-points) and 40 s (bands at 115 k-points) on 16 vCPUs (Intel Xeon).", "Together these used 55 vCPU-minutes."]}}